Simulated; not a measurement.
{"formula": "CaCO3", "space_group": "R-3c", "property": "formation and cohesive energy", "units": {"formation energy": "eV per atom", "cohesive energy": "eV per atom"}, "notes": ["The measured volume is a single paper's, mostly at room temperature, and other papers' can differ from it by 1 or 2%.", "These energies are for 0 K, without zero-point motion, and without spin–orbit coupling unless their method names it.", "The starting structure is a measured one from the Crystallography Open Database, with 10 atoms in the primitive cell.", "A method without structure_from relaxed the crystal itself. Its time sums all of its runs on this crystal, with any search of magnetic orders. A method with structure_from starts from that ground state, whose runs its time leaves out, and so does one with relaxed_again_from, which then relaxes the crystal by its own method. Runs on elements and free atoms, which many crystals share, are mostly left out too. Machines differ, so like runs' times can differ severalfold. K-points are counted before symmetry."], "calculated": {"the local density approximation": [{"method": "LDA", "program": "our DFT code", "notes": ["Its PAW files were made for PBE, and in tests two programs' LDA formation energies typically differed by 0.01 eV per atom, and by 0.02 in oxides."], "values": {"formation energy": -2.576}, "vCPU_hours": 0.021, "longest_run": "Our DFT code, LDA single point (10 atoms, 108 k-points, spin-polarised): 4 s on 4 vCPUs (AMD EPYC)"}], "GGAs": [{"method": "BLYP", "program": "our DFT code", "values": {"formation energy": -2.334}, "vCPU_hours": 0.021, "longest_run": "Our DFT code, BLYP relaxation (10 atoms, 108 k-points, 7 steps): 7 s on 4 vCPUs (AMD EPYC)"}, {"method": "PBE", "program": "our DFT code", "values": {"formation energy": -2.274}, "vCPU_hours": 0.021, "longest_run": "Our DFT code, PBE single point (10 atoms, 108 k-points, spin-polarised): 5 s on 4 vCPUs (AMD EPYC)"}, {"method": "PBEsol", "program": "our DFT code", "values": {"formation energy": -2.346}, "vCPU_hours": 0.018, "longest_run": "Our DFT code, PBEsol single point (10 atoms, 108 k-points, spin-polarised): 4 s on 4 vCPUs (AMD EPYC)"}, {"method": "revPBE", "program": "our DFT code", "values": {"formation energy": -2.151}, "vCPU_hours": 0.019, "longest_run": "Our DFT code, revPBE relaxation (10 atoms, 108 k-points, 5 steps): 5 s on 4 vCPUs (AMD EPYC)"}, {"method": "RPBE", "program": "our DFT code", "values": {"formation energy": -2.148}, "vCPU_hours": 0.022, "longest_run": "Our DFT code, RPBE relaxation (10 atoms, 108 k-points, 7 steps): 7 s on 4 vCPUs (AMD EPYC)"}], "GGAs with dispersion forces": [{"method": "BEEF-vdW", "program": "VASP 6.6.1", "values": {"formation energy": -2.318}}, {"method": "optB86b-vdW", "program": "VASP 6.6.1", "values": {"formation energy": -2.415}}, {"method": "optB88-vdW", "program": "VASP 6.6.1", "values": {"formation energy": -2.467}}, {"method": "PBE+D3", "program": "our DFT code", "values": {"formation energy": -2.334}, "vCPU_hours": 0.02, "longest_run": "Our DFT code, PBE+D3 relaxation (10 atoms, 108 k-points, 6 steps): 6 s on 4 vCPUs (AMD EPYC)"}, {"method": "rev-vdW-DF2", "program": "VASP 6.6.1", "values": {"formation energy": -2.402}}, {"method": "revPBE+D3", "program": "our DFT code", "values": {"formation energy": -2.268}, "vCPU_hours": 0.023, "longest_run": "Our DFT code, revPBE+D3 single point (10 atoms, 108 k-points, spin-polarised): 6 s on 4 vCPUs (AMD EPYC)"}, {"method": "rVV10", "program": "VASP 6.6.1", "values": {"formation energy": -2.408}}, {"method": "vdW-DF-cx", "program": "VASP 6.6.1", "values": {"formation energy": -2.37}}, {"method": "vdW-DF2", "program": "VASP 6.6.1", "values": {"formation energy": -2.469}}, {"method": "vdW-DF3-opt2", "program": "VASP 6.6.1", "values": {"formation energy": -2.431}}], "meta-GGAs": [{"method": "LAK", "program": "VASP 6.6.1", "values": {"formation energy": -2.458}}, {"method": "MS2", "program": "VASP 6.6.1", "values": {"formation energy": -2.3}}, {"method": "revTPSS", "program": "VASP 6.6.1", "notes": ["In our tests this functional took one or more elements, which it isn't run on, to energies that seem too low by over 0.1 eV per atom. A compound could do the same."], "values": {"formation energy": -2.261}}, {"method": "r²SCAN", "program": "our DFT code", "values": {"formation energy": -2.433, "cohesive energy": 6.08}, "vCPU_hours": 0.031, "longest_run": "Our DFT code, r²SCAN single point (10 atoms, 108 k-points, spin-polarised): 8 s on 4 vCPUs (AMD EPYC)"}, {"method": "r²SCAN", "program": "VASP 6.6.1", "values": {"formation energy": -2.434, "cohesive energy": 6.06}}, {"method": "r²SCAN+D3", "program": "our DFT code", "values": {"formation energy": -2.463}, "vCPU_hours": 0.033, "longest_run": "Our DFT code, r²SCAN+D3 single point (10 atoms, 108 k-points, spin-polarised): 10 s on 4 vCPUs (AMD EPYC)"}, {"method": "r²SCAN+D4", "program": "our DFT code", "values": {"formation energy": -2.458}, "vCPU_hours": 0.033, "longest_run": "Our DFT code, r²SCAN+D4 relaxation (10 atoms, 108 k-points, 4 steps): 9 s on 4 vCPUs (AMD EPYC)"}, {"method": "r²SCAN+rVV10", "program": "our DFT code", "values": {"formation energy": -2.474, "cohesive energy": 6.17}, "vCPU_hours": 0.073, "longest_run": "Our DFT code, r²SCAN+rVV10 single point (10 atoms, 108 k-points, spin-polarised): 21 s on 4 vCPUs (AMD EPYC)"}, {"method": "SCAN", "program": "VASP 6.6.1", "values": {"formation energy": -2.466}}], "hybrid functionals": [{"method": "B3LYP", "program": "our DFT code", "values": {"formation energy": -2.444}, "vCPU_hours": 0.17, "longest_run": "Our DFT code, B3LYP relaxation (10 atoms, 25 k-points, 4 steps): 18 s on 16 vCPUs (AMD EPYC)"}, {"method": "HSE06", "program": "our DFT code", "values": {"formation energy": -2.351}, "vCPU_hours": 0.41, "longest_run": "Our DFT code, HSE06 relaxation (10 atoms, 25 k-points, 4 steps): 59 s on 16 vCPUs (Intel Xeon)"}, {"method": "HSE06+D3", "program": "our DFT code", "values": {"formation energy": -2.413}, "vCPU_hours": 0.37, "longest_run": "Our DFT code, HSE06+D3 relaxation (10 atoms, 25 k-points, 4 steps): 48 s on 16 vCPUs (AMD EPYC)"}, {"method": "HSEsol", "program": "our DFT code", "values": {"formation energy": -2.418}, "vCPU_hours": 0.17, "longest_run": "Our DFT code, HSEsol relaxation (10 atoms, 25 k-points, 4 steps): 19 s on 16 vCPUs (AMD EPYC)"}, {"method": "PBE0", "program": "our DFT code", "values": {"formation energy": -2.361}, "vCPU_hours": 0.2, "longest_run": "Our DFT code, PBE0 relaxation (10 atoms, 25 k-points, 4 steps): 25 s on 16 vCPUs (AMD EPYC)"}, {"method": "r²SCAN0", "program": "our DFT code", "values": {"formation energy": -2.467}, "vCPU_hours": 0.26, "longest_run": "Our DFT code, r²SCAN0 relaxation (10 atoms, 25 k-points, 4 steps): 38 s on 16 vCPUs (AMD EPYC)"}, {"method": "r²SCANh", "program": "our DFT code", "values": {"formation energy": -2.447}, "vCPU_hours": 0.22, "longest_run": "Our DFT code, r²SCANh single point with band energies (10 atoms, 50 k-points, bands at 4 k-points): 25 s on 16 vCPUs (AMD EPYC)"}]}, "without_a_value": [{"methods": ["AM05 in VASP"], "why": "It ran, and gave no value of this that we count. Its report says: Elemental C couldn't be calculated in AM05, so there is no formation energy."}, {"methods": ["OFR2 in VASP"], "why": "Our set-up doesn't run it."}]}